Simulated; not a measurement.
{"formula": "Rb2Fe2O(AsO4)2", "space_group": "Pnma", "property": "refractive index and optical absorption", "method": {"name": "r²SCAN+U by independent particles, moved to HSE06's gap, without excitons, local fields, phonons or spin–orbit coupling", "program": "dft", "known_error": "We have no test on magnets, and in our tests on 54 other crystals with direct gaps over 1.2 eV, it missed the refractive index measured below the gap by 3% on average."}, "notes": ["In a magnet one shift for all transitions is crude, and those within an ion's own shell, which colour many such crystals, are missing.", "The onsets share the error of HSE06's gap. In our tests on 44 magnetic insulators of 3d metals, HSE06 missed the measured gap, mostly an edge of absorption, by 0.7 eV on average, and was usually too wide.", "Coordinates of k are in the reciprocal axes of the conventional cell.", "The remaining notes are on the crystal's structure and ground state.", "A non-collinear magnetic order, of which none was calculated, may be lower.", "In our tests on oxides, the gap in r²SCAN with a U missed measured ones by 0.5 eV on average, and was about as often too wide as too narrow.", "r²SCAN+U can choose the wrong magnetic order, or give one to a crystal that really has none."], "values": {"refractive_index_at_long_wavelengths": 1.79, "electronic_permittivity": 3.2, "refractive_index_at_589_nm": 1.84, "refractive_index_at_589_nm_by_polarisation": {"along a": 1.87, "along b": 1.85, "along c": 1.8}, "birefringence_at_long_wavelengths": 0.052, "birefringence_at_589_nm": 0.069, "abbe_number": 21, "onset_of_direct_absorption_at_1_per_μm_eV": 3.37, "onset_above_band_gap_eV": 0.4, "onset_of_direct_absorption_at_10_per_μm_eV": 4.32, "direct_absorption_at_589_nm_per_μm": 0, "efficiency_of_an_ideal_solar_cell_0.5_μm_thick_by_direct_absorption_percent": 1.7}, "structure": {"cell": {"a": 8.579, "b": 5.809, "c": 18.63}, "sites": [["Rb", "4c", -0.036, 0.25, 0.2309], ["Rb", "4c", 0.3936, 0.25, 0.8642], ["Fe", "4a", 0, 0, 0], ["Fe", "4c", 0.2844, 0.25, 0.0658], ["As", "4c", 0.176, 0.25, 0.444], ["As", "4c", 0.3204, 0.25, 0.6429], ["O", "4c", 0.0605, 0.25, 0.0626], ["O", "4c", 0.1832, 0.25, 0.355], ["O", "4c", 0.415, 0.25, 0.7199], ["O", "4c", 0.4596, 0.25, 0.5755], ["O", "4c", 0.4916, 0.25, 0.0253], ["O", "8d", 0.2036, 0.0125, 0.6342], ["O", "8d", 0.2327, 0.5104, 0.978]], "relaxed_in": "r²SCAN+U (U = 2.5 eV on Fe)", "starting_structure": "a calculated one from the Materials Project"}, "ground_state": {"method": "r²SCAN+U", "program": "dft", "energy_above_hull_meV_per_atom": 0, "magnetic_order": "antiferromagnetic"}, "notes_on_the_results": {"notes": ["Every transition is moved up by 0.98 eV, which makes the least direct gap 2.97 eV, as in HSE06. That is also its band gap.", "The transition across r²SCAN+U's least direct gap, at the zone-boundary point k = (0.5, 0, 0), is forbidden or nearly so: its Kane energy 2|p|²/m is under 0.01 eV. The first transition at that point whose mean Kane energy is 1 eV or more lies 2.68 eV higher.", "Direct absorption that is under 1 per μm, but can still matter in a thick piece, begins at the least direct gap of 2.97 eV.", "Some polarisation reaches 1 per μm at 3.35 eV, and at 3.79 eV all of them do, a spread of 0.44 eV. By axis, it is first reached at 3.35 eV along a, 3.69 eV along b and 3.51 eV along c.", "Up to 10 eV, the mean ε₂, smoothed by 0.1 eV, has peaks of 1.9 at 5.3 eV, 2.0 at 6.7 eV and 1.9 at 7.6 eV.", "Sunlight (AM1.5G) offers 2.1 mA/cm² above the band gap of 2.97 eV, of which a film 500 nm thick on a mirror, with no reflection at its front, absorbs 0.7. With only the radiative loss of a perfect absorber with that gap, a film's efficiency would be 1.7%."]}, "run_times": {"this_property": ["HSE06 single point with band energies (60 atoms, 6 k-points, bands at 6 k-points, spin-polarised): 83 s on 32 vCPUs (AMD EPYC).", "r²SCAN+U single point with independent-particle optics (60 atoms, 48 k-points, 24-point k-mesh for the optics, 499 bands, k·p interpolation between the k-points, spin-polarised): 3.1 min on 16 vCPUs (AMD EPYC).", "r²SCAN+U single point with independent-particle optics (60 atoms, 48 k-points, 1 k-point for the optics, 127 empty bands, spin-polarised): 3.4 min on 16 vCPUs (AMD EPYC).", "Together these used 2.5 vCPU-hours."]}}